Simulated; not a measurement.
{"material": "amorphous La₆₀Si₃₅Y₅ oxide", "family": "silicate, aluminate and oxynitride glasses", "design": {"Al": 0, "Mg": 0, "Sr": 0, "La": 60, "Y": 5, "Sc": 0, "Ta": 0, "Ti": 0, "nitrogen": 0}, "nominal_atomic_percent": {"La": 22.43, "Si": 13.08, "Y": 1.87, "O": 62.62}, "method": "A learned potential (a NEP fitted to r²SCAN) cooled 16 melts of about 399 atoms from 3560 K at 7 K/ps in LAMMPS. Anions were kept from pairing in the melts, and any percentage of N in the name is of the anions. The densities and neighbours are the potential's, at 300 K, over the 16 that stayed amorphous. The mean coordination counts the anions around a cation, which lie within 3.2 Å of La, 2.1 Å of Si and 3 Å of Y. The neighbours are counted in the same way. The rest are means over small cells, which the potential quenched faster. r²SCAN in the DFT code relaxed the atoms without spin, in a cell whose volume the potential had set, and HSE06 was run on the result. A gap lies between a cell's highest filled and lowest empty levels at Γ, so tail and defect states count. The formation energy is from the elements' crystals and O₂ and N₂ molecules, with no correction. The quench is many orders of magnitude faster than any real melt's, and the glass has no hydrogen or pores, so a deposited film may be denser or lighter. This composition may crystallise or unmix when it is really melted.", "check_against_measurements": {"summary": "This method's density was compared with 56 measurements on bulk silicate, aluminate and oxynitride glasses, of which 23 were new after the potential's last refit. It was 4% low on average and 11% low at worst, in the only glass with Ta, and a change between two glasses was off by 3.7% (root mean square). Only one glass had Ti, and every one with nitrogen also had Mg, Sr, Sc, Y or La. The number density is the same quantity over the known mean mass, so it has the same errors. No deposited film was compared, and nor was any gap, formation energy or coordination number.", "properties": {"density": {"bar": "met", "least_change_taken_as_resolved": "8%"}, "number density": {"bar": "met", "least_change_taken_as_resolved": "8%"}}}, "density_g_per_cm3": {"mean": 5.106, "standard_error": 0.009}, "atoms_per_nm3": {"mean": 66.111, "standard_error": 0.109}, "mean_coordination": {"mean": 6.079, "standard_error": 0.011}, "formation_energy_ev_per_atom": {"mean": -3.473, "standard_error": 0.007}, "r2scan_gap_ev": {"mean": 4.325, "standard_error": 0.054}, "hse06_gap_ev": {"mean": 5.436, "standard_error": 0.056}, "each_glass_density_g_per_cm3": [5.068, 5.132, 5.115, 5.028, 5.116, 5.067, 5.118, 5.128, 5.169, 5.14, 5.13, 5.09, 5.082, 5.138, 5.123, 5.056], "neighbours": {"La": {"O": {"number": 7.26, "distance_angstrom": 2.566}}, "Si": {"O": {"number": 4.0, "distance_angstrom": 1.638}}, "Y": {"O": {"number": 6.458, "distance_angstrom": 2.348}}}, "small_cells": {"asked": 6, "relaxed": 6, "with_hse06": 6, "whose_relaxation_ended_early": 0, "with_crystalline_order": 0}, "run_times": ["a learned potential's quench at 7 K/ps in LAMMPS, 4 melts to a run, 4 runs (396 to 401 atoms): 2,825 to 4,601 s each on 4 vCPUs (AMD EPYC).", "a learned potential's quench of 6 small cells in LAMMPS (80 atoms): 291 s on 4 vCPUs (AMD EPYC).", "r²SCAN relaxation, 6 runs (78 to 83 atoms): 31 to 263 s each on 16 vCPUs (AMD EPYC, Intel Xeon).", "r²SCAN single point, 6 runs (78 to 83 atoms): 7 to 16 s each on 16 vCPUs (AMD EPYC).", "HSE06 single point, 6 runs (78 to 83 atoms): 13 to 52 s each on 16 vCPUs (AMD EPYC, Intel Xeon)."]}